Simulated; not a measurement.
{"formula": "Sr2CmSbO6", "space_group": "P2_1/c", "property": "Mössbauer parameters", "of": {"nucleus": "121Sb"}, "method": {"name": "r²SCAN", "program": "dft", "known_error": "In our tests its isomer shifts missed 16 measured ones by 0.5 mm/s on average, and its quadrupole couplings missed 83 measured ones of various elements, three of them Sb's, by 10% in the median."}, "notes": ["The parameters are for atoms at rest. Velocities are for the γ ray of 37.13 keV. The coupling is eQVzz, for the ground level's tabulated quadrupole moment Q of −543 mb (Stone, IAEA, INDC(NDS)-0833, 2021).", "The hyperfine field rests on the calculated magnetic order, leaves out its orbital and dipolar parts, and isn't given as a value. At Sb in Pd₂MnSb it was 15% too large (Phys. Rev. C 13, OSTI 7362589).", "The isomer shift is against InSb, from the density at the nucleus by a straight line that is fitted to the measured shifts of 16 sites. In our tests that line put InSb itself at +0.47 mm/s, and not at zero. How well it ranks similar crystals hasn't been tested.", "Spin–orbit coupling is left out, which can move the gradients at and beside Cm and Sb. In our tests it moved some heavy elements' by next to nothing, and Bi's in Bi₂Se₃ by over half.", "The gradients are those of the magnetic state, whose order, uneven filling of the orbitals or slight distortion can give a site a gradient or an asymmetry that the structure's symmetry forbids.", "Where the asymmetry is near 1, the signs and Vzz's axis say little.", "The remaining notes are on the crystal's structure and ground state.", "Nearly all the compounds of Cm from which the hull is built are copies of like elements' compounds, so a missing competing phase is likelier than usual.", "The gap in r²SCAN is typically 20 to 30% too narrow, by our tests.", "With spin–orbit coupling a gap in r²SCAN is usually too narrow, so it needn't be nearer the real one than the gap without.", "r²SCAN can choose the wrong magnetic order, or give one to a crystal that really has none."], "structure": {"cell": {"a": 5.87, "b": 5.973, "c": 10.184, "beta": 124.86}, "sites": [["Sr", "4e", 0.2606, 0.0406, 0.7502], ["Cm", "2a", 0, 0, 0], ["Sb", "2d", 0.5, 0, 0.5], ["O", "4e", 0.1825, 0.0292, 0.2701], ["O", "4e", 0.272, 0.6912, 0.0441], ["O", "4e", 0.3627, 0.2274, 0.0494]], "relaxed_in": "r²SCAN", "starting_structure": "a guess, made by putting other elements into another crystal's structure, with its cell estimated from like compounds, by learned potentials and a fit to DFT's volumes"}, "values": {"sites": {"Sb": {"isomer_shift_mm_per_s": 7.98, "quadrupole_coupling_mm_per_s": -0.47, "Vzz_1e21_V_per_m2": 1.08, "asymmetry": 0.93, "Vzz_axis": "at 55° to its shortest bond (to O)", "contact_hyperfine_field_T": null}}}, "ground_state": {"method": "r²SCAN", "program": "dft", "energy_above_hull_meV_per_atom": 0, "magnetic_order": "antiferromagnetic"}, "notes_on_the_results": {"notes": ["At Sb the calculation gives a contact hyperfine field of size 8.0 T.", "By Löwdin's projections, Sb's valence shell holds 0.96 s and 1.78 p electrons, of which the p orbital along the axis of Vzz holds 0.59 electrons, and the two across it 0.60 each on average. These counts move charge from anions to cations, so they compare only between sites with like neighbours, and to about 0.03 electron. In our tests an imbalance of under 0.2 electron followed the gradient poorly. In a few test crystals an s electron was worth about −19 mm/s of shift, and a p electron +1."]}, "run_times": {"this_property": ["r²SCAN single point with electric field gradients (20 atoms, 140 k-points, spin-polarised): 41 s on 16 vCPUs (Intel Xeon).", "r²SCAN single point (20 atoms, 140 k-points, spin-polarised): 74 s on 16 vCPUs (Intel Xeon).", "Together these used 31 vCPU-minutes."]}}